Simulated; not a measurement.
{"formula": "Ti3MnIr4", "space_group": "P4/mmm", "property": "orbital make-up of the electronic states", "method": {"name": "r²SCAN, with Löwdin's projections of the states", "program": "our DFT code", "known_error": "In our tests on 61 crystals, our DFT code and VASP agreed within 0.05 eV on a centre and 1 point on a share nine times in ten, but another choice of orbitals often changes a share by 10 to 60% of itself, and typically moves a centre by 0.1 eV, or by 0.3 for an early metal's d and 0.7 for a metal's p."}, "notes": ["Our DFT code projects the states on free atoms' orbitals, made orthogonal by Löwdin's method, and our own script averages over energy, so counts and shares are approximate.", "A shell's centre is the mean energy of the middle 80% of its filled states, over all its element's atoms, and its marks are the means around their 10% and 90% points. Its count includes its share of the bonds, so a formally empty shell has one too.", "Energies are from the Fermi level, and states are counted down to −12 eV, or −17 for Ti 3d. A shell may have gaps between its marks, so its centre is a mean and needn't be a level. Weight in a distant band can pull a mark far out, and the centre too.", "Densities of states are of both spins, and are converged to about 5%, except beside narrow peaks and in dips. Those at the Fermi level are averaged over about 0.1 eV, so beside a steep edge they take in its tail.", "The rest of the states lies in shells that aren't named, such as most elements' outer s, or in no orbital, as between the atoms. Most metals' empty p shells aren't projected on, so their neighbours' counts and shares take in part of that weight.", "These states are calculated without spin–orbit coupling, which would split Ir 5d.", "The remaining notes are on the crystal's structure and ground state.", "r²SCAN can give a metal moments that are too large, or that the real one lacks, and can choose the wrong order."], "caution": "The crystal's structure or ground state is in some doubt; see the notes after the results.", "structure": {"cell": {"a": 4.44, "c": 5.987}, "sites": [["Ti", "1a", 0, 0, 0], ["Ti", "1b", 0, 0, 0.5], ["Ti", "1c", 0.5, 0.5, 0], ["Mn", "1d", 0.5, 0.5, 0.5], ["Ir", "4i", 0, 0.5, 0.2469]], "relaxed_in": "r²SCAN", "starting_structure": "a calculated one from the Alexandria database"}, "values": {"filled_shells": {"Ti 3d": {"electrons_per_atom": 2.8, "centre_eV": -3.38, "lower_mark_eV": -5.8, "upper_mark_eV": -0.7}, "Mn 3d": {"electrons_per_atom": 5.5, "centre_eV": -3.36, "lower_mark_eV": -5.5, "upper_mark_eV": -1.5}, "Ir 5d": {"electrons_per_atom": 8.0, "centre_eV": -3.92, "lower_mark_eV": -5.7, "upper_mark_eV": -1.9}}, "states_at_the_fermi_level_per_eV_per_atom": 0.69, "mean_states_per_eV_per_atom_in_ranges_from_the_fermi_level": {"−1.5 to 0 eV": 0.4, "−0.3 to 0 eV": 0.49, "0 to 0.3 eV": 1.05, "0 to 1.5 eV": 1.47}, "shares_at_the_fermi_level_percent": {"Ti 3d": 53, "Ir 5d": 33, "Mn 3d": 3, "the rest": 10}, "states_at_the_fermi_level_per_eV_per_atom_of_its_element": {"Ti 3d": 0.98, "Mn 3d": 0.19, "Ir 5d": 0.45}}, "ground_state": {"method": "r²SCAN", "program": "our DFT code", "energy_above_hull_meV_per_atom": 49, "magnetic_order": "ferromagnetic"}, "notes_on_the_results": {"notes": ["Within 1.5 eV of the Fermi level the density of states, per eV and atom and averaged over about 0.1 eV, is highest (1.71) at +1.00 eV. Within 1.5 eV of the Fermi level it is lowest (0.14) at −0.70 eV.", "The remaining notes are on the crystal's structure and ground state.", "The crystal's relaxation moved far from the starting structure.", "The crystal's relaxation began in space group Pmma with 16 atoms in the primitive cell, and ended within 0.03 Å of the higher symmetry of space group P4/mmm."]}, "run_times": {"this_property": ["Our DFT code, r²SCAN single point with density of states (16 atoms, 192 k-points, 1,320-point k-mesh for the density of states, spin-polarised): 81 s on 16 vCPUs (AMD EPYC)."]}}